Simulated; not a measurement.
{"title": "A matched pair for the selective deposition of Mo: Mo(MeCp)(CO)₂(NO), with Hacac as the inhibitor, on TiN(100) and on Al₂O₃", "precursor": "Mo(MeCp)(CO)₂(NO) [dicarbonyl(methylcyclopentadienyl)(nitrosyl)molybdenum]", "inhibitor": "Hacac [acetylacetone (enol)]", "co-reactant": "H₂ [hydrogen]", "series": ["Selective deposition: each precursor, after Hacac [acetylacetone (enol)], on two surfaces. The first is bare TiN(100), and the second is amorphous Al₂O₃ with 7.2 OH per nm²", "Selective deposition: Mo(MeCp)(CO)₂(NO) [dicarbonyl(methylcyclopentadienyl)(nitrosyl)molybdenum], after each inhibitor, on two surfaces. The first is bare TiN(100), and the second is amorphous Al₂O₃ with 7.2 OH per nm²"], "method": "Plane-wave PAW DFT, on periodic slabs. Learned potentials quenched any glass and proposed the poses and paths, and r²SCAN+rVV10 refined the lowest, so it gives the structures, bond lengths and charges. The other functionals' energies are single points on those structures, with hybrids only where the slab has a gap. A lower pose or path may exist, and only a few sorts of first reaction were searched. On a layer those were up to three sorts at what is left of the surface, and one attack on the inhibitor.", "known_errors": "Such calculations failed our test of whether they predict a measured selectivity. A kinetic rule, which we fixed beforehand, turned their energies into a call of growth on one surface, on the other, or with no selectivity. It was right for 22 of 50 published cases (44%), where always saying “no selectivity” is right for 25. Of the 25 selective cases it got 6 and had 3 backwards, and it called 9 of the other 25 selective. Where all the functionals agreed it was right for 19 of 38. On 24 further cases it got 11, as does that same guess. This tests the slabs, the energies and that rule together, and says nothing of any one energy's accuracy. The simpler comparisons of rates that are given here weren't tested themselves, and neither they nor the methods' agreement should be read as a forecast of whether or where a film grows. Each surface is one small, ideal patch, which is taken to stay as it is. A rate is that of the most reactive site that was found, however scarce, so a face with few such sites can seem as reactive as one with many. Steps, grain boundaries, dirt, later reactions, the precursor's decomposition in the gas and the growth of nuclei are left out, so a ratio of first steps' rates isn't a film's selectivity. This method's transition states missed our check against measurements: r²SCAN+rVV10 put 18 of 19, mostly of small molecules on silicon and metals, lower against the gas than experiments do, and was off by 0.38 eV on average (76% of their mean size, or 3.7 decades in a rate at 250 °C), and rev-vdW-DF2 by 0.30 eV (59%). A second check judged r²SCAN+rVV10's mean errors by pass marks that we fixed beforehand. Its measurements are mostly of small molecules, and its desorptions mostly of weakly bound ones, near 200 K. The 55 free-energy barriers to desorption from metals were 22% off, mostly too high, which passes, but is no better than guessing one value for all (rev-vdW-DF2 was 30% off, mostly too low, and misses). Without Au and Ag r²SCAN+rVV10's error is 32%, which would miss. The 31 on bare oxides and graphite were 18% off, which passes (rev-vdW-DF2 was 29% off, and misses). The 20 prefactors of desorption were 1.5 decades off, mostly too high, which only just passes, but is no better than guessing one value for all. The 16 free-energy barriers to a first reaction on metals were 26% off, mostly too low, which misses (rev-vdW-DF2 was 26% off, mostly too low, and misses). The 14 free-energy barriers to a layer's decomposition on metals were 51% off, mostly too high, which misses, and is no better than guessing one value for all (rev-vdW-DF2 was 50% off, and misses). The worst was four times too high, in a perfect layer that left its fragments no free site, and 3 more layers gave no value. The 10 chances that a precursor reacts at a collision were 4.2 decades off, too high in 8, which misses, and is no better than guessing one value for all (rev-vdW-DF2 was 4.0 decades off, too high in 8, and misses). About half of those references are our estimates from the dose that saturates a face, whereas the calculation is for its best site. The 12 chances that H₂ or CH₄ reacts at a collision with a metal were 1.6 decades off, too high in 12, which passes (rev-vdW-DF2 was 1.0 decades off, too high in 10, and passes). The 43 full layers' densities were 27% off, which misses. On metals the outcome was right for 42 of 43 molecules that react on heating, and 18 of 27 that leave whole, which misses. Another 5 of its slowest cases hadn't ended. No rate was checked for a precursor of Mo, Ru or Hf, on a native oxide, or for any precursor on a layer. The Al₂O₃ slab isn't in its lowest form. The values here count from the slab as it was prepared, unless they say otherwise.", "definitions": "Energies are electronic ones, in eV, with no zero-point term. A binding energy, a top and a reaction energy count from the surface and the molecule apart, and are negative where they lie lower. A reaction's top is its highest saddle, or what stands in for one, and its products may lie higher still. Its barrier is that top above the whole molecule's bound state, as it's given. No barrier was searched between that state and the gas or a path's start, so the desorption barrier is taken as the binding's size. A reaction's values are those of the site where its path was followed, and its product may lie lower at another. A table of the fastest reaction's rates takes each method's own fastest at each temperature. But on a layer each reaction's way in from the gas was followed too, and gives the top where it's the harder step. A layer's loss counts from the intact layer, with any co-reactant apart. It's that of one of the better-held molecules, so a weaker one may go sooner, and the last ones later. A method that has no value for it is given r²SCAN+rVV10's in the fates. Those and the uptakes are a freshly dosed layer's, before any co-reactant. A star marks what is bound to the surface, and ·H a molecule or ligand that has taken up a hydrogen.", "rates": {"about": "Rates are by transition-state theory, from each named method's energies on r²SCAN+rVV10's structures, with a value for each temperature. The spread is the range of the methods' logarithms. rev-vdW-DF2 and optB88-vdW are close kin, so their agreement shows little. Gases are ideal, with their translation, rigid rotation, symmetry number and spin. Calculated vibrations are r²SCAN+rVV10's harmonic ones, of the whole molecule and of the surface's light atoms that it engages. A small imaginary one counts as real, and any under 50 cm⁻¹ is raised to that. Estimated vibrations come from a rule of ours, which turns a gas's rigid motions into soft vibrations and is fitted to calculated ones, so their prefactors are only typical ones. On 919 calculated states, most of them outside that fit, it misses the free energy's thermal part by 12% on average (about 13-fold in a rate at 280 °C), and by far more with bulky ligands, so it's shifted to match a like calculated state where there is one. For a bulky precursor that is bonded or reacting on an insulator's layer, that shift instead comes from fits of ours to how tightly its structure is held, made on about 4,000 calculated states. With each face left out in turn, they miss those states' thermal part by 5% on average (about threefold in a rate at 250 °C). They're less sure in the most crowded states, and at a top that is no saddle. On a conductor's layer the same fits are used, and are less sure, since they were made on insulators. They're corrected there by half of their mean miss on the clean face, for that precursor or else for others. Every site is taken to cover 0.2 nm², to match the calculated one, to ignore its neighbours and to trap each molecule that strikes it while it's empty. Desorption follows from that by detailed balance. “At once” marks a constant over kT/h, about 10¹³ s⁻¹, where this theory fails and no spread is given. A reaction's rate is how fast an unreacted site is converted for good, if that were its only reaction. A product can fall back until its by-product leaves, or until a further step uses it up, which is assumed to take a second. Only the time that a site spends unreacted is counted, unless a reaction's note says otherwise, so a rate can exceed that step's. A layer's group that leaves as a molecule counts as lost only once it's in the gas. An H atom that splits off an arriving molecule on a metal is assumed not to return. The rate includes the wait for a molecule, so it can't exceed the collisions, and methods that all reach that limit may still differ on the barrier. Tunnelling, other conformers and a weakly bound molecule's free gliding are left out, so the spread isn't the whole error. These are single steps on an ideal face, and not rates of growth.", "celsius": [150, 250, 350], "pressures_Pa": {"precursor": 10, "inhibitor": 100, "co-reactant": 100}}, "surfaces": {"TiN(100)": {"is": "bare TiN(100)", "work_function_eV": {"r²SCAN+rVV10": 2.79}}, "Al₂O₃": {"is": "amorphous Al₂O₃ with 7.2 OH per nm²", "note": "This is one patch of 1.1 nm² of one glass, whose sites differ from each other and from other patches'.", "slab's_band_edges_from_the_vacuum_eV": {"r²SCAN+rVV10": {"highest_filled": -6.72, "lowest_empty": -2.14}, "HSE06-D3(BJ)": {"highest_filled": -7.6, "lowest_empty": -1.92}}}}, "precursor_on_the_clean_surfaces": {"TiN(100)": {"cell": "1.16 nm², 104 atoms before the gas, 3×3 k-points and 540 eV", "whole_molecule": {"held_by": "1 bond between its N and the face's Ti and 3 bonds between its O and the face's Ti", "shortest_distances_Å": {"its N to the face's Ti": 1.99, "its O to the face's Ti": 2.03}, "its_most_stretched_bond": "N–O, by 11%", "bader_charge_of_the_bound_molecule_e": -1.47, "binding_energy_eV": {"r²SCAN+rVV10": -2.95, "rev-vdW-DF2": -2.28, "optB88-vdW": -2.58, "spread": "0.67 eV (23%)"}, "vibrations": "calculated", "desorption": {"log10_prefactor_per_second_at_250_C": 20.6, "log10_rate_constant_per_second": {"r²SCAN+rVV10": [-14.1, -7.4, -2.9], "rev-vdW-DF2": [-6.1, -0.9, 2.5], "optB88-vdW": [-9.7, -3.9, 0.1], "spread": [8.0, 6.5]}}}, "fastest_reaction_by_r²SCAN+rVV10_at_250_C": {"equation": "Mo(MeCp)(CO)₂(NO) → O* + C₈H₇MoNO₂*", "doubts": ["Some of these results are doubtful; see the notes after them."], "sort": "scission of its N–O bond", "lengths_at_its_top_Å": {"N–O, parting": 1.73}, "bader_charge_of_the_gas's_atoms_at_its_end_e": -2.4, "reaction_energy_eV": {"r²SCAN+rVV10": -4.46, "rev-vdW-DF2": -3.53, "optB88-vdW": -3.98, "spread": "0.93 eV (21%)"}, "vibrations": "calculated", "log10_prefactor_per_second_at_250_C": 13.2, "notes_on_the_results": {"doubts": ["Its reaction energy is that of a lower form of the product, to which no way was calculated."]}}, "other_reactions": [{"equation": "Mo(MeCp)(CO)₂(NO) → Mo(MeCp)(CO)(NO)* + CO*", "no_result": "DFT followed it, but its top, its product or its rate was unsound, so its values are left out. As calculated it wasn't clearly faster than those that are given, though it might be."}, {"equation": "Mo(MeCp)(CO)₂(NO) → Mo(MeCp)(CO)₂* + NO*", "doubts": ["Some of these results are doubtful; see the notes after them."], "r²SCAN+rVV10": {"reaction_energy_eV": -2.35}, "notes_on_the_results": {"doubts": ["At 250 °C its product mostly falls back.", "Its reaction energy is that of a lower form of the product, to which no way was calculated."]}}]}, "Al₂O₃": {"cell": "1.11 nm², 111 atoms before the gas, 1×1 k-points and 540 eV", "whole_molecule": {"held_by": "1 bond between its O and the face's Al", "shortest_distances_Å": {"its O to the face's Al": 2.09}, "bader_charge_of_the_bound_molecule_e": 0.0, "binding_energy_eV": {"r²SCAN+rVV10": -1.1, "rev-vdW-DF2": -0.94, "optB88-vdW": -1.22, "HSE06-D3(BJ)": -1.19, "ωB97M-V": -1.27, "spread": "0.33 eV (30%)"}, "vibrations": "calculated", "desorption": {"log10_prefactor_per_second_at_250_C": 18.5, "log10_rate_constant_per_second": {"r²SCAN+rVV10": [6.7, 8.9, 10.4], "rev-vdW-DF2": [8.6, 10.5, 11.8], "optB88-vdW": [5.2, 7.7, 9.4], "HSE06-D3(BJ)": [5.6, 8.1, 9.7], "ωB97M-V": [4.6, 7.3, 9.1], "spread": [4.0, 3.2, 2.7]}}}, "fastest_reaction_by_r²SCAN+rVV10_at_250_C": {"equation": "Mo(MeCp)(CO)₂(NO) → Mo(MeCp)(CO)(NO)* + CO", "sort": "loss of its CO to the gas", "lengths_at_its_top_Å": {"Mo–C, parting": 2.54, "Mo–O, forming": 2.17}, "reaction_energy_with_the_by_product_in_the_gas_eV": {"r²SCAN+rVV10": -0.05, "rev-vdW-DF2": 0.16, "optB88-vdW": -0.09, "HSE06-D3(BJ)": -0.17, "ωB97M-V": -0.63, "spread": "0.79 eV"}, "desorption_barrier_of_the_by_product_eV": {"r²SCAN+rVV10": 0.22, "rev-vdW-DF2": 0.19, "optB88-vdW": 0.25, "HSE06-D3(BJ)": 0.21, "ωB97M-V": 0.2, "spread": "0.06 eV (27%)"}, "vibrations": "calculated", "log10_prefactor_per_second_at_250_C": 11.9}, "other_reactions": [{"equation": "O–H* + Mo(MeCp)(CO)₂(NO) → O–Mo(CO)₂(NO)* + MeCpH", "doubts": ["Some of these results are doubtful; see the notes after them."], "r²SCAN+rVV10": {"reaction_energy_with_the_by_product_in_the_gas_eV": 0.77, "the_same_with_the_product_settled_to_a_lower_form_which_the_rates_do_not_use_eV": 0.52}, "notes_on_the_results": {"doubts": ["A stretch of its way has no located saddle, and a higher one may lie there.", "Its rate has the by-product leave before the product takes its settled form, which has more bonds to the face. If the two go together, the reaction may last more readily than its rate says, by up to 1.1 decades in r²SCAN+rVV10 at 250 °C.", "On its path the molecule comes near its periodic image, so the values include that contact."]}}]}}, "inhibitor_on_the_clean_surfaces": {"TiN(100)": {"cell": "1.16 nm², 104 atoms before the gas, 3×3 k-points and 540 eV", "whole_molecule": {"held_by": "2 bonds between its O and the face's Ti and 1 bond between its C and the face's Ti", "shortest_distances_Å": {"its O to the face's Ti": 1.99, "its C to the face's Ti": 2.27}, "its_most_stretched_bond": "C–O, by 14%", "bader_charge_of_the_bound_molecule_e": -1.17, "binding_energy_eV": {"r²SCAN+rVV10": -2.19, "rev-vdW-DF2": -1.7, "optB88-vdW": -1.95, "spread": "0.49 eV (22%)"}, "vibrations": "calculated", "desorption": {"log10_prefactor_per_second_at_250_C": 19.9, "log10_rate_constant_per_second": {"r²SCAN+rVV10": [-0.6, 2.7], "rev-vdW-DF2": [0.3, 4.1, 6.6], "optB88-vdW": [-2.6, 1.8, 4.7]}}}, "fastest_reaction_by_r²SCAN+rVV10_at_250_C": {"equation": "Hacac → acac* + H*, by O–H scission, with the H going to the face's N", "doubts": ["Some of these results are doubtful; see the notes after them."], "sort": "scission of its O–H bond at the face's N", "lengths_at_its_top_Å": {"O–H, parting": 1.14, "H–N, forming": 1.37}, "bader_charge_of_the_gas's_atoms_at_its_end_e": -0.5, "vibrations": "calculated", "log10_prefactor_per_second_at_250_C": 14.4, "notes_on_the_results": {"doubts": ["By r²SCAN+rVV10 at 250 °C its H could return within a second, so its rate holds only if that H is carried off."]}}, "other_reactions": [{"equation": "Hacac → C₅H₇O₂* + H*, by C–H scission, with the H going to the face's N", "notes_on_the_results": {"doubts": ["At 250 °C its product mostly falls back."]}}]}, "Al₂O₃": {"cell": "1.11 nm², 111 atoms before the gas, 1×1 k-points and 540 eV", "whole_molecule": {"held_by": "1 bond between its O and the face's Al and 1 hydrogen bond between its O and the face's H", "shortest_distances_Å": {"its O to the face's Al": 1.96, "its O to the face's H": 1.96}, "bader_charge_of_the_bound_molecule_e": -0.01, "binding_energy_eV": {"r²SCAN+rVV10": -1.44, "rev-vdW-DF2": -1.28, "optB88-vdW": -1.52, "HSE06-D3(BJ)": -1.39, "ωB97M-V": -1.5, "spread": "0.24 eV (17%)"}, "vibrations": "calculated", "desorption": {"log10_prefactor_per_second_at_250_C": 18.9, "log10_rate_constant_per_second": {"r²SCAN+rVV10": [3.1, 6.1, 8.2], "rev-vdW-DF2": [5.0, 7.7, 9.5], "optB88-vdW": [2.1, 7.5], "HSE06-D3(BJ)": [3.7, 6.6, 8.5], "ωB97M-V": [2.4, 5.6, 7.7]}}}, "fastest_reaction_by_r²SCAN+rVV10_at_250_C": {"equation": "OH* + Hacac → acac* + H₂O", "sort": "condensation of its O–H with the face's O–H group", "lengths_at_its_top_Å": {"O–H, parting": 1.65, "H–O, forming": 0.99, "Al–O, forming": 2.44}, "reaction_energy_with_the_by_product_in_the_gas_eV": {"r²SCAN+rVV10": -0.27, "rev-vdW-DF2": -0.13, "optB88-vdW": -0.3, "HSE06-D3(BJ)": -0.29, "ωB97M-V": -0.36, "spread": "0.23 eV (85%)"}, "the_same_with_the_product_settled_to_a_lower_form_which_the_rates_do_not_use_eV": {"r²SCAN+rVV10": -0.67, "rev-vdW-DF2": -0.56, "optB88-vdW": -0.74, "HSE06-D3(BJ)": -0.71, "ωB97M-V": -0.78, "spread": "0.22 eV (33%)"}, "desorption_barrier_of_the_by_product_eV": {"r²SCAN+rVV10": 0.91, "rev-vdW-DF2": 0.77, "optB88-vdW": 0.84, "HSE06-D3(BJ)": 0.76, "ωB97M-V": 0.88, "spread": "0.15 eV (16%)"}, "vibrations": "calculated", "log10_prefactor_per_second_at_250_C": 13.1}, "other_reactions": [{"equation": "Hacac → acac* + H*, by O–H scission", "doubts": ["Some of these results are doubtful; see the notes after them."], "notes_on_the_results": {"doubts": ["At 250 °C its product mostly falls back.", "Another proposed path, which might be lower, came to nothing in DFT.", "Its reaction energy is that of a lower form of the product, to which no way was calculated."]}}]}}, "inhibitor_layers": {"TiN(100)": {"form": "a layer of C₅H₇O₂ from Hacac, held by O–Ti bonds (Hacac → C₅H₇O₂* + ½ H₂)", "doubts": ["Some of these results are doubtful; see the notes after them."], "molecules_in_the_cell": 6, "molecules_per_nm2": 3.4, "height_Å": 5.0, "bonds_to_the_face": {"O–Ti": {"for_each_molecule": 2.0, "mean_Å": 1.98}}, "share_of_the_face_hidden_from_above": 0.95, "widest_opening_from_above_Å": 0.7, "widest_opening_with_one_missing_Å": 2.2, "energy_of_adding_the_first_eV": {"r²SCAN+rVV10": -2.22, "rev-vdW-DF2": -1.87, "optB88-vdW": -2.12, "spread": "0.35 eV (16%)"}, "loss_by_H₂": {"equation": "C₅H₇O₂* + H₂ → Hacac + H*", "note": "In r²SCAN+rVV10 its top is crossed far faster than this, and the rate is set by the escape of what leaves.", "reaction_energy_with_the_by_product_adsorbed_eV": {"r²SCAN+rVV10": 0.97, "rev-vdW-DF2": 1.17, "optB88-vdW": 1.17, "spread": "0.20 eV (21%)"}, "reaction_energy_with_the_by_product_in_the_gas_eV": {"r²SCAN+rVV10": 2.23, "rev-vdW-DF2": 1.91, "optB88-vdW": 2.25, "spread": "0.34 eV (15%)"}, "vibrations": "calculated", "log10_rate_per_molecule_per_second": {"r²SCAN+rVV10": [-16.7, -11.6, -8.1], "rev-vdW-DF2": [-12.9, -9.2, -7.2], "optB88-vdW": [-16.9, -11.8, -8.3], "spread": [4.0, 2.6, 1.1]}}, "notes_on_the_results": {"doubts": ["The program warned of the cell with 3 molecules (density in vacuum).", "The program warned of the cell with 4 molecules (density in vacuum).", "The program warned of the cell with 5 molecules (density in vacuum).", "The program warned of the cell with 7 molecules (density in vacuum).", "The program warned of the layer with a hole (density in vacuum)."]}}, "Al₂O₃": {"form": "a layer of C₅H₇O₂ from Hacac, held by O–Al bonds, in place of some of the face's OH (Hacac + OH* → C₅H₇O₂* + H₂O)", "molecules_in_the_cell": 4, "molecules_per_nm2": 3.6, "height_Å": 4.0, "bonds_to_the_face": {"O–Al": {"for_each_molecule": 2.0, "mean_Å": 1.92}}, "hydrogen_bonds": {"the face's O–H to its O": {"for_each_molecule": 0.5, "mean_Å": 2.01}}, "share_of_the_face_hidden_from_above": 0.92, "widest_opening_from_above_Å": 2.2, "widest_opening_with_one_missing_Å": 2.4, "face's_protons_left_in_the_cell": {"O–H": 4}, "energy_of_adding_the_first_eV": {"r²SCAN+rVV10": -0.67, "rev-vdW-DF2": -0.56, "optB88-vdW": -0.74, "HSE06-D3(BJ)": -0.71, "ωB97M-V": -0.78, "spread": "0.22 eV (33%)"}, "loss_by_heat": {"equation": "C₅H₇O₂* + H* → Hacac", "doubts": ["Some of these results are doubtful; see the notes after them."], "reaction_energy_with_the_by_product_in_the_gas_eV": {"r²SCAN+rVV10": 1.17, "rev-vdW-DF2": 1.03, "optB88-vdW": 1.34, "HSE06-D3(BJ)": 0.94, "ωB97M-V": 1.32, "spread": "0.40 eV (34%)"}, "vibrations": "calculated", "log10_rate_per_molecule_per_second": {"r²SCAN+rVV10": [1.0, 3.4, 5.0], "rev-vdW-DF2": [0.4, 2.9, 4.6], "optB88-vdW": [0.4, 2.8, 4.5], "HSE06-D3(BJ)": [1.9, 4.0, 5.5], "ωB97M-V": [0.4, 2.9, 4.5], "spread": [1.5, 1.2, 1.0]}, "notes_on_the_results": {"doubts": ["The layer is crowded, in that its weakest molecule gains 0.7 eV less than a lone one in r²SCAN+rVV10. Any one molecule's loss can relieve that, so a fast loss may only thin the layer."]}}, "loss_by_H₂": {"equation": "C₅H₇O₂* + H₂ → Hacac + H*", "doubts": ["Some of these results are doubtful; see the notes after them."], "reaction_energy_with_the_by_product_in_the_gas_eV": {"r²SCAN+rVV10": 2.18, "rev-vdW-DF2": 1.85, "optB88-vdW": 2.22, "HSE06-D3(BJ)": 1.83, "ωB97M-V": 2.35, "spread": "0.52 eV (24%)"}, "vibrations": "calculated", "log10_rate_per_molecule_per_second": {"r²SCAN+rVV10": [-17.4, -13.4, -10.6], "rev-vdW-DF2": [-17.2, -13.2, -10.5], "optB88-vdW": [-17.5, -13.5, -10.7], "HSE06-D3(BJ)": [-16.8, -12.9, -10.2], "ωB97M-V": [-17.7, -13.3, -10.6], "spread": [0.9, 0.6, 0.5]}, "notes_on_the_results": {"doubts": ["The layer is crowded, in that its weakest molecule gains 0.7 eV less than a lone one in r²SCAN+rVV10. Any one molecule's loss can relieve that, so a fast loss may only thin the layer."]}}}}, "precursor_on_a_full_layer": {"TiN(100)": {"cell": "1.78 nm², with 244 atoms in the slab and its layer, 2×2 k-points and a cutoff of 540 eV", "not_searched": ["The clean face's reaction Mo(MeCp)(CO)₂(NO) → Mo(MeCp)(CO)₂* + NO* wasn't searched here.", "The clean face's reaction Mo(MeCp)(CO)₂(NO) → Mo(MeCp)(CO)(NO)* + CO* wasn't searched here."], "whole_molecule": {"held_by": "no bond or hydrogen bond, going by distances", "shortest_distances_Å": {"its H to an inhibitor's H": 2.23}, "height_of_its_Mo_above_the_undisturbed_layer's_highest_heavy_atom_Å": 3.4, "bader_charge_of_the_bound_molecule_e": -0.1, "binding_energy_eV": {"r²SCAN+rVV10": -0.54, "rev-vdW-DF2": -0.45, "optB88-vdW": -0.67, "spread": "0.22 eV (41%)"}, "vibrations": "estimated", "desorption": {"log10_rate_constant_per_second": {"r²SCAN+rVV10": [12.7, "at once", "at once"], "rev-vdW-DF2": ["at once", "at once", "at once"], "optB88-vdW": [11.2, 12.5, "at once"]}}}, "fastest_reaction_by_r²SCAN+rVV10_at_250_C": {"equation": "Mo(MeCp)(CO)₂(NO) → O* + C₈H₇MoNO₂*", "doubts": ["Some of these results are doubtful; see the notes after them."], "sort": "scission of its N–O bond", "lengths_at_its_top_Å": {"N–O, parting": 1.64}, "reaction_energy_eV": {"r²SCAN+rVV10": -1.19, "rev-vdW-DF2": -0.77, "optB88-vdW": -1.19, "spread": "0.42 eV (35%)"}, "vibrations": "estimated", "log10_prefactor_per_second_at_250_C": 11.1, "notes_on_the_results": {"doubts": ["Its product is a neutral MoC₈H₇NO₂ with no bond to the face or the layer, which could desorb. That wasn't calculated, so its rate isn't that of anything's staying, and leaves out any escape before that product falls back."]}}}, "Al₂O₃": {"note": "These take the layer as given, though r²SCAN+rVV10 doesn't show it to stay at 150 or 250 or 350 °C.", "cell": "1.11 nm², with 159 atoms in the slab and its layer, 1×1 k-points and a cutoff of 540 eV", "whole_molecule": {"held_by": "no bond or hydrogen bond, going by distances", "shortest_distances_Å": {"its C to an inhibitor's H": 2.68}, "height_of_its_Mo_above_the_undisturbed_layer's_highest_heavy_atom_Å": 2.4, "bader_charge_of_the_bound_molecule_e": -0.01, "binding_energy_eV": {"r²SCAN+rVV10": -0.64, "rev-vdW-DF2": -0.54, "optB88-vdW": -0.78, "HSE06-D3(BJ)": -0.65, "spread": "0.24 eV (38%)"}, "vibrations": "estimated", "desorption": {"log10_prefactor_per_second_at_250_C": 17.9, "log10_rate_constant_per_second": {"r²SCAN+rVV10": [11.6, 12.8, "at once"], "rev-vdW-DF2": [12.8, "at once", "at once"], "optB88-vdW": [10.0, 11.5, 12.5], "HSE06-D3(BJ)": [11.4, 12.7, "at once"], "spread": [2.8, null, null]}}}, "fastest_reaction_by_r²SCAN+rVV10_at_250_C": {"equation": "[C₅H₇O₂]* + Mo(MeCp)(CO)₂(NO) → [C₅H₇O₂]Mo(MeCp)(CO)(NO)* + CO, where the inhibitor's group is in square brackets", "doubts": ["Some of these results are doubtful; see the notes after them."], "sort": "an attack at a lone pair of the inhibitor's O", "lengths_at_its_top_Å": {"Mo–C, parting": 2.45, "Mo–O, forming": 2.4}, "reaction_energy_with_the_by_product_in_the_gas_eV": {"r²SCAN+rVV10": 0.94, "rev-vdW-DF2": 0.97, "optB88-vdW": 0.7, "HSE06-D3(BJ)": 0.9, "spread": "0.27 eV (29%)"}, "desorption_barrier_of_the_by_product_eV": {"r²SCAN+rVV10": 0.12, "rev-vdW-DF2": 0.06, "optB88-vdW": 0.16, "HSE06-D3(BJ)": 0.09, "spread": "0.10 eV (83%)"}, "vibrations": "estimated", "log10_prefactor_per_second_at_250_C": 11.9, "notes_on_the_results": {"doubts": ["Its saddle wasn't followed down to the reactants and the products."]}}, "other_reactions": [{"equation": "Mo(MeCp)(CO)₂(NO) → Mo(MeCp)(CO)(NO)* + CO", "doubts": ["Some of these results are doubtful; see the notes after them."], "r²SCAN+rVV10": {"reaction_energy_with_the_by_product_in_the_gas_eV": 1.53}, "notes_on_the_results": {"doubts": ["Its saddle wasn't followed down to the reactants and the products.", "The search drew one of the face's own O atoms 2.1 Å up, and the energies include that. No barrier to that was calculated.", "Other bonds changed too, or an inhibitor was pushed up, and the energies include that."]}}, {"equation": "O–H* + Mo(MeCp)(CO)₂(NO) → O–Mo(CO)₂(NO)* + MeCpH", "doubts": ["Some of these results are doubtful; see the notes after them."], "r²SCAN+rVV10": {"reaction_energy_with_the_by_product_in_the_gas_eV": 1.72}, "notes_on_the_results": {"doubts": ["Its saddle wasn't followed down to the reactants and the products.", "The search drew one of the face's own O atoms 2.4 Å up, and the energies include that. No barrier to that was calculated.", "The search drew one of the face's own O atoms 2.4 Å up in the products, and the energies include that. No barrier to that was calculated.", "Other bonds changed too, or an inhibitor was pushed up, and the energies include that."]}}]}}, "precursor_on_a_layer_with_one_molecule_missing": {"TiN(100)": {"cell": "1.78 nm², with 230 atoms in the slab and its layer, 2×2 k-points and a cutoff of 540 eV", "not_searched": ["The clean face's reaction Mo(MeCp)(CO)₂(NO) → Mo(MeCp)(CO)₂* + NO* wasn't searched here.", "The clean face's reaction Mo(MeCp)(CO)₂(NO) → Mo(MeCp)(CO)(NO)* + CO* wasn't searched here."], "whole_molecule": {"held_by": "no bond or hydrogen bond, going by distances", "shortest_distances_Å": {"its Mo to an inhibitor's H": 3.16}, "height_of_its_Mo_above_the_undisturbed_layer's_highest_heavy_atom_Å": 2.4, "bader_charge_of_the_bound_molecule_e": -0.13, "binding_energy_eV": {"r²SCAN+rVV10": -0.59, "rev-vdW-DF2": -0.45, "optB88-vdW": -0.71, "spread": "0.26 eV (44%)"}, "vibrations": "estimated", "desorption": {"log10_rate_constant_per_second": {"r²SCAN+rVV10": [12.2, "at once", "at once"], "rev-vdW-DF2": ["at once", "at once", "at once"], "optB88-vdW": [10.8, 12.2, 13.1]}}}, "other_reactions": [{"equation": "[C₅H₇O₂]* + Mo(MeCp)(CO)₂(NO) → [C₅H₇O₂]Mo(MeCp)(CO)(NO)* + CO, where the inhibitor's group is in square brackets", "doubts": ["Some of these results are doubtful; see the notes after them."], "r²SCAN+rVV10": {"reaction_energy_with_the_by_product_in_the_gas_eV": 1.06}, "notes_on_the_results": {"doubts": ["Its saddle wasn't followed down to the reactants and the products.", "Other bonds changed too, or an inhibitor was pushed up, and the energies include that."]}}], "notes_on_the_results": {"doubts": ["The whole precursor binds more strongly once it has entered between the inhibitors, which is listed as a reaction."]}}, "Al₂O₃": {"note": "These take the layer as given, though r²SCAN+rVV10 doesn't show it to stay at 150 or 250 or 350 °C.", "cell": "1.11 nm², with 147 atoms in the slab and its layer, 1×1 k-points and a cutoff of 540 eV", "doubts": ["Some of these results are doubtful; see the notes after them."], "whole_molecule": {"held_by": "no bond or hydrogen bond, going by distances", "shortest_distances_Å": {"its H to an inhibitor's H": 2.18}, "height_of_its_Mo_above_the_undisturbed_layer's_highest_heavy_atom_Å": 1.8, "bader_charge_of_the_bound_molecule_e": -0.01, "binding_energy_eV": {"r²SCAN+rVV10": -0.67, "rev-vdW-DF2": -0.58, "optB88-vdW": -0.86, "HSE06-D3(BJ)": -0.67, "ωB97M-V": -0.74, "spread": "0.28 eV (42%)"}, "vibrations": "estimated", "desorption": {"log10_prefactor_per_second_at_250_C": 17.9, "log10_rate_constant_per_second": {"r²SCAN+rVV10": [11.2, 12.5, "at once"], "rev-vdW-DF2": [12.3, "at once", "at once"], "optB88-vdW": [8.9, 10.7, 11.8], "HSE06-D3(BJ)": [11.2, 12.5, "at once"], "ωB97M-V": [10.4, 11.9, 12.8], "spread": [3.4, null, null]}}}, "fastest_reaction_by_r²SCAN+rVV10_at_250_C": {"equation": "O–H* + Mo(MeCp)(CO)₂(NO) → O–Mo(CO)₂(NO)* + MeCpH", "doubts": ["Some of these results are doubtful; see the notes after them."], "sort": "exchange of its MeCp with the face's O–H", "lengths_at_its_top_Å": {"O–H, parting": 1.36, "H–C, forming": 1.33, "Mo–O, forming": 2.09}, "reaction_energy_with_the_by_product_in_the_gas_eV": {"r²SCAN+rVV10": 0.77, "rev-vdW-DF2": 0.8, "optB88-vdW": 0.51, "HSE06-D3(BJ)": 0.81, "ωB97M-V": 1.09, "spread": "0.58 eV (75%)"}, "vibrations": "estimated", "log10_prefactor_per_second_at_250_C": 11.1, "notes_on_the_results": {"doubts": ["Other bonds changed too, or an inhibitor was pushed up, and the energies include that."]}}, "other_reactions": [{"equation": "Mo(MeCp)(CO)₂(NO) → Mo(MeCp)(CO)(NO)* + CO", "doubts": ["Some of these results are doubtful; see the notes after them."], "r²SCAN+rVV10": {"reaction_energy_with_the_by_product_in_the_gas_eV": 1.37}, "notes_on_the_results": {"doubts": ["Other bonds changed too, or an inhibitor was pushed up, and the energies include that."]}}, {"equation": "[C₅H₇O₂]* + Mo(MeCp)(CO)₂(NO) → [C₅H₇O₂]Mo(MeCp)(CO)(NO)* + CO, where the inhibitor's group is in square brackets", "doubts": ["Some of these results are doubtful; see the notes after them."], "r²SCAN+rVV10": {"reaction_energy_with_the_by_product_in_the_gas_eV": 1.43}, "notes_on_the_results": {"doubts": ["Its saddle wasn't followed down to the reactants and the products.", "Other bonds changed too, or an inhibitor was pushed up, and the energies include that."]}}], "notes_on_the_results": {"doubts": ["D3's coefficients for Mo switch near these structures, by a step of about 0.12 eV for each such atom, so HSE06-D3(BJ)'s values are less sure."]}}}, "comparison": {"about": "These are calculated steps on ideal slabs, and no forecast of whether or where a film grows, even where the methods agree. A rule that we built on such steps called 22 of 50 published cases of selective deposition rightly (44%), where always saying “no selectivity” gets 25. What follows comes from the same states as the rates above. The precursor's uptake is how often an empty site gains it for at least a second. Where the bound molecule stays that long, every collision is assumed to count, less any that a calculated saddle before that state turns back. Otherwise it's the collisions times the chance of its likeliest reaction that leaves its central atom there. It has a range where a product can fall back or carry that atom off, or where the whole molecule, if it ignored its neighbours, would fill most sites but leaves within a second, as the further step that uses that state up takes a second or no time. Where r²SCAN+rVV10 has a by-product leave within that second, its calculated exit is the further step, and gives no range. By our own criterion the inhibitor stays where a lone molecule takes the layer's form within 100 s at 100 Pa, and then can't return to the gas within a second. A form that loses an H to a metal, or an acidic one to a bare metallic nitride's N or a metal's adsorbed O (whose hop to the metal is assumed), stays instead unless it's over 0.2 eV uphill in free energy, with that H adsorbed or gone as H₂ at 0.1 Pa, and always where we lack the H's energy. The layer is then taken to be complete, unless heat removes one of its molecules, or takes one over the top of a scission on a metal (other than a β hydrogen's), within a second, which may only thin it, and the precursor then has no rate. Nor has it where a form that wouldn't last crosses such a top, or loses one of two fragments other than H, sooner than it returns to the gas. Otherwise, where no form stays the surface is taken to be clean, though a few molecules may still break there, and where only another form does, whose layer wasn't calculated, the precursor has no rate. A layer is full by our own cut-off on what a further molecule gains, and a missing molecule's site is as it was before the inhibitor came. Further bonds, cross-links and reactions of a molecule's leftover ligands are left out, and only a few sorts of loss were searched. A form that has given off a by-product is assumed not to return, though on a hydroxylated oxide it might, by taking a neighbouring OH's proton.", "the_inhibitor's_fate": {"TiN(100)": {"note": "These leave out its decomposition, which has no calculated rate.", "r²SCAN+rVV10": ["stays unless it decomposes", "stays unless it decomposes", "stays unless it decomposes"], "rev-vdW-DF2": ["stays unless it decomposes", "stays unless it decomposes", "stays unless it decomposes"], "optB88-vdW": ["stays unless it decomposes", "stays unless it decomposes", "stays unless it decomposes"]}, "Al₂O₃": {"r²SCAN+rVV10": ["thins or decomposes", "thins or decomposes", "thins or decomposes"], "rev-vdW-DF2": ["thins or decomposes", "thins or decomposes", "thins or decomposes"], "optB88-vdW": ["thins or decomposes", "thins or decomposes", "thins or decomposes"], "HSE06-D3(BJ)": ["thins or decomposes", "thins or decomposes", "thins or decomposes"], "ωB97M-V": ["thins or decomposes", "thins or decomposes", "thins or decomposes"]}}, "log10_of_the_precursor's_uptake_on_TiN(100)_over_that_on_Al₂O₃": {"without the inhibitor": {"r²SCAN+rVV10": [8.9, 8.4, 8.0], "rev-vdW-DF2": [10.3, 9.2, 8.6], "optB88-vdW": [7.7, 6.7, 6.2], "spread": [2.6, 2.5, 2.4]}}, "at_250_C": {"the inhibitor": "By r²SCAN+rVV10, on TiN(100) the inhibitor stays unless it decomposes, and on Al₂O₃ it thins or decomposes. On TiN(100) the layer's form lasts only if the H that it loses is carried off. On TiN(100) no rate is given for the layer's loss by heat. On Al₂O₃ heat removes a better-held molecule of the layer in about 10^-3 s (C₅H₇O₂* + H* → Hacac, +1.2 eV), which may only thin it, as it's crowded. What that leaves can differ from the calculated gap.", "without the inhibitor": "By r²SCAN+rVV10, on TiN(100) the precursor binds by 3.0 eV and stays, and is assumed to be taken up at every collision, which is an upper limit, as any barrier on its way in is left out. On Al₂O₃ the precursor is taken up by reacting (Mo(MeCp)(CO)₂(NO) → Mo(MeCp)(CO)(NO)* + CO), at about 10^-4 s⁻¹. Its calculated uptake is at least tenfold faster on TiN(100) by all 3 methods."}}}